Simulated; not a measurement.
{"formula": "Bi2O3", "space_group": "P-42_1c", "property": "surface energy and band edges", "of": {"face": "(1 0 0)", "termination": "O, with Bi at 0.37 Å and O at 0.86 Å beneath it as cut"}, "method": {"name": "r²SCAN on a slab, with HSE06 for the band edges that are marked so", "program": "dft", "known_error": "In our tests on ten faces, ionisation energies were on average 0.4 eV off in HSE06 and 0.8 in r²SCAN, and up to 1.1 and 1.7 too low (MgO), and seven faces' affinities 0.3 and 0.4 eV off on average, and up to 0.9 and 1.2; the surface energy is untested."}, "notes": ["The band edges are the crystal's own, and leave out the face's states in the gap.", "The cut isn't flat, but goes round some atoms.", "The cut breaks 9.0 Bi–O (2.30 Å) bonds per nm², for the two new faces together.", "The slab is bare and stoichiometric. A learned potential (PET-OMat) chose its cut and starting positions, from which r²SCAN relaxed it, with its middle held. A reconstruction may have been missed.", "The remaining notes are on the crystal's structure and ground state.", "A real form can lie above another if it is made at high pressure or temperature. DFT can also misrank two forms, as r²SCAN puts rutile above anatase, and hcp Co above bcc.", "With spin–orbit coupling a gap in r²SCAN is usually too narrow, so it needn't be nearer the real one than the gap without."], "values": {"surface_energy_J_per_m2": 0.4, "ionisation_energy_eV": 5.77, "electron_affinity_eV": 3.67, "ionisation_energy_hse06_eV": 6.22, "electron_affinity_hse06_eV": 3.55, "gap_at_face_eV": 1.93, "filled_surface_states_above_valence_top_eV": 0.17, "tensile_surface_stress_averaged_over_directions_N_per_m": 0.0, "outer_atoms_move_out_from_slab_middle_A": {"O": -0.08}}, "structure": {"cell": {"a": 7.851, "c": 5.637}, "sites": [["Bi", "8e", 0.0271, 0.2586, 0.243], ["O", "4d", 0, 0.5, 0.4018], ["O", "8e", 0.1794, 0.2111, 0.5467]], "relaxed_in": "r²SCAN", "starting_structure": "a measured one from the Crystallography Open Database", "slab": {"atoms": 60, "thickness_A": 23.6, "surface_cell": {"a": 5.64, "b": 7.85, "gamma": 90.0}}}, "ground_state": {"method": "r²SCAN", "program": "dft", "energy_above_hull_meV_per_atom": 8, "magnetic_order": "none"}, "notes_on_the_results": {"notes": ["The values leave out spin–orbit coupling, which takes the crystal's gap from 2.10 to 1.93 eV, and can move both band edges.", "The remaining notes are on the crystal's structure and ground state.", "The crystal lies 8 meV per atom above another structure of this formula, a measured one (COD 1526458) in space group P2_1/c.", "Without spin–orbit coupling, a wide gap in r²SCAN of an oxide of Bi is typically within about 10% of the measured edge of absorption."]}, "run_times": {"this_property": ["The learned potential PET-OMat, first guess at the structure, which DFT may not use (20 atoms): 9 s on 4 vCPUs (AMD EPYC).", "The learned potential PET-OMat, screening and relaxations of candidate slabs, 3 runs (at most 128 atoms): from 77 s (1 face) to 19 min (12 faces) on 16 vCPUs (AMD EPYC), summing to 22 min.", "r²SCAN relaxation in a fixed cell, 6 runs (cell with vacuum): from 24 s (40 atoms, 6 k-points, 7 steps) to 1.8 min (100 atoms, 6 k-points, 8 steps) on 16 vCPUs (AMD EPYC), summing to 4.7 min.", "r²SCAN single point, 6 runs (cell with vacuum): from 18 s (60 atoms, 4 k-points) to 49 s (100 atoms, 9 k-points) on 16 vCPUs (AMD EPYC), summing to 2.9 min.", "r²SCAN single point, 6 runs: from 20 s (20 atoms, 54 k-points) to 45 s (40 atoms, 8 k-points, cell with vacuum) on 4 vCPUs (AMD EPYC), summing to 2.9 min.", "r²SCAN single point with band energies, 3 runs (cell with vacuum): from 64 s (60 atoms, 12 k-points, bands at 22 k-points) to 1.7 min (100 atoms, 9 k-points, bands at 14 k-points) on 16 vCPUs (AMD EPYC), summing to 3.9 min.", "r²SCAN single point with band energies (20 atoms, 36 k-points, bands at 1 k-point): 10 s on 4 vCPUs (AMD EPYC).", "HSE06 single point (20 atoms, 36 k-points): 31 s on 16 vCPUs (AMD EPYC).", "HSE06 single point, unfinished (60 atoms, 4 k-points, cell with vacuum): 5.0 h on 16 vCPUs (AMD EPYC).", "HSE06 single point, 2 runs (40 atoms, 6 k-points, cell with vacuum): 7.4 to 12 min each on 16 vCPUs (AMD EPYC).", "Together these used 94 vCPU-hours.", "These runs were for 3 cuts of its faces together."]}}